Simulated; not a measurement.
{"material": "amorphous B₀.₇Si₀.₃O₁N₀.₄₃ on Si", "family": "amorphous insulators on silicon, germanium and other cubic channels", "design": {"channel": "Si", "host": "B", "guest": "Si", "share": 0.3, "nitrogen": 0.3}, "what": "one periodic stack of amorphous B₀.₇Si₀.₃O₁N₀.₄₃ and Si(001), with two interfaces", "formula": "B42N30O70Si106", "method": "A stack is periodic, with two abrupt interfaces on Si(001), and has no native oxide, interlayer, hydrogen or fixed charge. The insulator has just enough extra anions to take the electrons of the faces' cut bonds. The insulator was melted and quenched between the faces by the learned potential PET-MAD, with every mass set to 25 u, under restraints that keep the channel whole, its back bonds free of anions, the anions apart and the film unpolarised. Then r²SCAN relaxed it for up to about eight steps at one k-point, with the channel's inner planes held, and lined up the two sides by the potentials at their atoms. The insulator's edges are medians over 6 cells of the glass alone, which PET-MAD quenched and r²SCAN relaxed. They are from PBE0 with 1/ε∞ of exact exchange, in one snapshot of PET-MAD's zero-point and 300 K vibrations. The channel's edges are HSE06's at r²SCAN's lattice, with the valence edge raised as spin–orbit coupling raises r²SCAN's. The code is our DFT code, but for the channel's lattice and spin–orbit shift and the glass's ε∞, which are VASP's.", "check_against_measurements": {"summary": "This method failed its check, against internal photoemission from one group on 12 channels and photoemission from seven groups on silicon. Between channels, a change in the insulator's conduction edge over the channel's valence edge was 0.68 eV off (root mean square), where 0.5 was allowed and predicting no change gives 0.70. A change of insulator was 0.69 eV off for electrons, against 0.64, and 0.87 for holes, against 0.92. Without silica, both were about twice as far off as predicting no change. Against internal photoemission, the conduction edges of insulators other than silica lay 0.5 eV too low on silicon, on average, and 0.5 eV too high on germanium. Barriers for holes were 0.7 eV too high on average, and Al₂O₃'s and HfO₂'s on silicon 0.9 to 2.3 eV too high. Nine of the alloy channels weren't compared, SiGe among them. The channel's gap, which the barrier for electrons subtracts, is unchecked, as are the density, the permittivity and the bonds.", "properties": {}}, "caveats": ["The potential feels no long-range field, and it sets where the ions near the interface end up, and so the interface's dipole. Melting eight pairs again in r²SCAN moved their mean barriers by up to 0.7 eV, and the standard errors leave that out.", "A stack has a gap if r²SCAN gives it over 0.3 eV at its one k-point. The others are averaged in, and the mean is unsound if they are the majority.", "By our own rule, a cell is partly crystallised if its cations' strongest Bragg peak is over half a perfect crystal's. Glassy ones have 0.15 to 0.4 of it, and some lie between.", "The hybrid's gaps of these glasses can miss those of real films by about 2 eV either way. Silica's is 9.9 eV against a measured 8.9 (Afanas'ev and Stesmans, 2000)."], "this_stack": {"electron_barrier_ev": 3.901, "hole_barrier_ev": 2.853, "r2scan_gap_at_one_k_point_ev": 0.022}, "mean_of_all_stacks": {"electron_barrier_ev": 3.268, "hole_barrier_ev": 3.485, "percent_with_a_gap": 50.0}, "partly_crystallised": false, "strongest_bragg_peak_of_the_cations": 0.14, "mean_atom_of_the_channel_faces": {"bonds_to_insulator_anions": 2.062, "bonds_to_insulator_cations": 0.062, "bonds_along_the_face": 0.0, "share_with_under_four_bonds": 0.0}, "largest_force_left_ev_angstrom": 0.104, "quench_ps": 13.8, "structure_from_learned_potential": {"lattice_angstrom": [[10.88, 0.0, 0.0], [0.0, 10.88, 0.0], [0.0, 0.0, 32.494]], "sites_fractional": [["Si", 0.9606, 0.9621, 0.423], ["Si", 0.2759, 0.2827, 0.4154], ["Si", 0.9624, 0.4924, 0.4266], ["Si", 0.2997, 0.7866, 0.4221], ["Si", 0.4838, 0.013, 0.4116], ["Si", 0.7751, 0.2632, 0.4271], ["Si", 0.488, 0.4805, 0.4152], ["Si", 0.7408, 0.7703, 0.4098], ["Si", 0.1178, 0.3911, 0.3822], ["Si", 0.3653, 0.1382, 0.3712], ["Si", 0.1237, 0.8696, 0.3833], ["Si", 0.3795, 0.63, 0.3778], ["Si", 0.6315, 0.3637, 0.3788], ["Si", 0.8769, 0.1224, 0.3812], ["Si", 0.6174, 0.8934, 0.371], ["Si", 0.8653, 0.6233, 0.3772], ["Si", 0.0027, 0.2521, 0.3384], ["Si", 0.2414, 0.9968, 0.336], ["Si", 0.002, 0.7466, 0.3373], ["Si", 0.2468, 0.5058, 0.3368], ["Si", 0.5044, 0.2522, 0.3335], ["Si", 0.7562, 0.0092, 0.3339], ["Si", 0.5002, 0.7519, 0.3337], ["Si", 0.7469, 0.495, 0.3353], ["Si", 0.125, 0.125, 0.293], ["Si", 0.375, 0.375, 0.293], ["Si", 0.125, 0.625, 0.293], ["Si", 0.375, 0.875, 0.293], ["Si", 0.625, 0.125, 0.293], ["Si", 0.875, 0.375, 0.293], ["Si", 0.625, 0.625, 0.293], ["Si", 0.875, 0.875, 0.293], ["Si", 0.0, 0.0, 0.2511], ["Si", 0.25, 0.25, 0.2511], ["Si", 0.0, 0.5, 0.2511], ["Si", 0.25, 0.75, 0.2511], ["Si", 0.5, 0.0, 0.2511], ["Si", 0.75, 0.25, 0.2511], ["Si", 0.5, 0.5, 0.2511], ["Si", 0.75, 0.75, 0.2511], ["Si", 0.125, 0.375, 0.2093], ["Si", 0.375, 0.125, 0.2093], ["Si", 0.125, 0.875, 0.2093], ["Si", 0.375, 0.625, 0.2093], ["Si", 0.625, 0.375, 0.2093], ["Si", 0.875, 0.125, 0.2093], ["Si", 0.625, 0.875, 0.2093], ["Si", 0.875, 0.625, 0.2093], ["Si", 0.0, 0.25, 0.1674], ["Si", 0.25, 0.0, 0.1674], ["Si", 0.0, 0.75, 0.1674], ["Si", 0.25, 0.5, 0.1674], ["Si", 0.5, 0.25, 0.1674], ["Si", 0.75, 0.0, 0.1674], ["Si", 0.5, 0.75, 0.1674], ["Si", 0.75, 0.5, 0.1674], ["Si", 0.125, 0.125, 0.1256], ["Si", 0.375, 0.375, 0.1256], ["Si", 0.125, 0.625, 0.1256], ["Si", 0.375, 0.875, 0.1256], ["Si", 0.625, 0.125, 0.1256], ["Si", 0.875, 0.375, 0.1256], ["Si", 0.625, 0.625, 0.1256], ["Si", 0.875, 0.875, 0.1256], ["Si", 0.0032, 0.9976, 0.0869], ["Si", 0.2555, 0.2504, 0.0825], ["Si", 0.0038, 0.5019, 0.085], ["Si", 0.2605, 0.7493, 0.0813], ["Si", 0.5025, 0.9906, 0.0799], ["Si", 0.7511, 0.2431, 0.0857], ["Si", 0.5027, 0.4919, 0.0815], ["Si", 0.7584, 0.7413, 0.0843], ["Si", 0.1336, 0.3874, 0.043], ["Si", 0.3758, 0.1226, 0.0383], ["Si", 0.1301, 0.8866, 0.0442], ["Si", 0.3897, 0.6208, 0.0367], ["Si", 0.6319, 0.3566, 0.041], ["Si", 0.8776, 0.1193, 0.0464], ["Si", 0.6367, 0.8546, 0.0396], ["Si", 0.8958, 0.6316, 0.0413], ["Si", 0.9888, 0.2673, 0.01], ["Si", 0.1972, 0.0558, 0.0017], ["Si", 0.0256, 0.7691, 0.9956], ["Si", 0.2233, 0.5366, 0.997], ["Si", 0.5041, 0.2371, 0.9939], ["Si", 0.7928, 0.9618, 0.0052], ["Si", 0.5673, 0.6891, 0.995], ["Si", 0.7794, 0.4798, 0.0088], ["O", 0.022, 0.0227, 0.4642], ["N", 0.4202, 0.457, 0.7531], ["Si", 0.2153, 0.9519, 0.8314], ["B", 0.997, 0.957, 0.8788], ["O", 0.8719, 0.9674, 0.8775], ["Si", 0.1991, 0.8709, 0.6788], ["O", 0.5314, 0.7926, 0.8293], ["N", 0.8631, 0.7499, 0.5089], ["B", 0.0349, 0.7616, 0.6217], ["N", 0.4262, 0.8938, 0.7703], ["B", 0.0833, 0.4766, 0.6576], ["O", 0.2299, 0.2104, 0.4571], ["N", 0.5534, 0.2137, 0.5162], ["N", 0.627, 0.4217, 0.7831], ["O", 0.384, 0.4468, 0.6799], ["O", 0.5608, 0.5482, 0.451], ["B", 0.4306, 0.8489, 0.8131], ["B", 0.4712, 0.4515, 0.7108], ["O", 0.7304, 0.0415, 0.7852], ["B", 0.4922, 0.1737, 0.9081], ["N", 0.5813, 0.6319, 0.5205], ["O", 0.3309, 0.8574, 0.8388], ["O", 0.1408, 0.3993, 0.4952], ["B", 0.1271, 0.5853, 0.7974], ["B", 0.933, 0.148, 0.7128], ["N", 0.5772, 0.0045, 0.5891], ["O", 0.0943, 0.1656, 0.9902], ["O", 0.3147, 0.2546, 0.533], ["Si", 0.8918, 0.8387, 0.552], ["B", 0.7257, 0.3813, 0.5949], ["Si", 0.3456, 0.0966, 0.6808], ["O", 0.971, 0.9635, 0.5419], ["Si", 0.9221, 0.2924, 0.8448], ["N", 0.2493, 0.5294, 0.799], ["N", 0.6004, 0.4547, 0.7047], ["B", 0.7175, 0.4298, 0.8207], ["B", 0.2916, 0.3628, 0.6752], ["O", 0.8742, 0.6214, 0.8817], ["B", 0.501, 0.4349, 0.7867], ["N", 0.4658, 0.4394, 0.5522], ["O", 0.2962, 0.7524, 0.4722], ["B", 0.212, 0.5169, 0.9092], ["O", 0.2681, 0.4759, 0.8731], ["B", 0.5028, 0.1066, 0.6075], ["O", 0.2615, 0.0855, 0.8444], ["O", 0.3674, 0.8494, 0.5991], ["N", 0.8882, 0.0385, 0.6963], ["O", 0.1712, 0.4003, 0.6722], ["O", 0.403, 0.3439, 0.9805], ["Si", 0.2031, 0.2636, 0.5024], ["O", 0.5215, 0.6038, 0.8818], ["O", 0.4316, 0.1014, 0.7992], ["B", 0.3059, 0.482, 0.834], ["O", 0.5328, 0.0955, 0.4499], ["N", 0.6876, 0.7281, 0.4584], ["N", 0.9923, 0.5595, 0.4758], ["O", 0.4632, 0.3982, 0.9143], ["Si", 0.9267, 0.391, 0.7159], ["O", 0.1004, 0.5711, 0.9082], ["O", 0.6713, 0.5758, 0.987], ["O", 0.9608, 0.844, 0.7804], ["O", 0.8827, 0.3701, 0.99], ["Si", 0.6429, 0.748, 0.6784], ["Si", 0.8827, 0.6328, 0.6791], ["O", 0.7295, 0.0459, 0.9695], ["Si", 0.4905, 0.9098, 0.6204], ["B", 0.3833, 0.1196, 0.8382], ["Si", 0.2157, 0.8057, 0.5091], ["O", 0.7343, 0.7571, 0.8512], ["N", 0.7233, 0.2076, 0.4729], ["B", 0.6963, 0.9954, 0.5693], ["B", 0.5244, 0.5348, 0.5372], ["N", 0.9941, 0.7479, 0.5797], ["O", 0.801, 0.4423, 0.7357], ["O", 0.3371, 0.825, 0.692], ["B", 0.5922, 0.171, 0.4769], ["O", 0.5594, 0.7938, 0.6402], ["B", 0.2532, 0.8047, 0.5988], ["B", 0.0556, 0.2522, 0.557], ["N", 0.6947, 0.4229, 0.6315], ["O", 0.4728, 0.2185, 0.5932], ["O", 0.8167, 0.3463, 0.816], ["Si", 0.0673, 0.0243, 0.5112], ["B", 0.05, 0.9005, 0.8018], ["B", 0.6718, 0.4916, 0.6656], ["O", 0.3815, 0.3817, 0.4309], ["Si", 0.5241, 0.4542, 0.8735], ["O", 0.0234, 0.3672, 0.7538], ["N", 0.8493, 0.8585, 0.4381], ["O", 0.0865, 0.5482, 0.5473], ["O", 0.2248, 0.9872, 0.958], ["B", 0.702, 0.9466, 0.8022], ["O", 0.7655, 0.8864, 0.5732], ["B", 0.6762, 0.4387, 0.7413], ["Si", 0.4157, 0.7837, 0.7319], ["O", 0.0311, 0.2435, 0.8143], ["B", 0.6542, 0.8214, 0.8282], ["N", 0.4467, 0.0471, 0.6438], ["O", 0.8948, 0.8647, 0.9892], ["B", 0.7957, 0.7869, 0.4728], ["Si", 0.9966, 0.5416, 0.8735], ["B", 0.6078, 0.6362, 0.4789], ["B", 0.786, 0.642, 0.8515], ["B", 0.3335, 0.5516, 0.7645], ["Si", 0.0132, 0.755, 0.7441], ["B", 0.5227, 0.6725, 0.9145], ["N", 0.1611, 0.808, 0.6305], ["O", 0.1156, 0.6375, 0.9934], ["O", 0.8927, 0.6941, 0.7248], ["N", 0.7285, 0.6202, 0.6699], ["O", 0.3914, 0.9039, 0.4265], ["B", 0.8119, 0.9523, 0.6921], ["Si", 0.7105, 0.2254, 0.5283], ["B", 0.0792, 0.4693, 0.5838], ["O", 0.4024, 0.0774, 0.727], ["B", 0.4178, 0.0267, 0.7649], ["O", 0.9765, 0.3955, 0.876], ["B", 0.0864, 0.6992, 0.5518], ["O", 0.3413, 0.6679, 0.7505], ["Si", 0.4548, 0.2899, 0.5482], ["N", 0.0529, 0.3452, 0.5808], ["O", 0.0993, 0.533, 0.6191], ["N", 0.2758, 0.4916, 0.947], ["B", 0.0187, 0.2528, 0.7725], ["N", 0.0871, 0.1746, 0.5258], ["O", 0.162, 0.9347, 0.7841], ["N", 0.9721, 0.5, 0.6803], ["O", 0.5505, 0.7381, 0.7177], ["O", 0.7482, 0.0888, 0.5472], ["N", 0.5507, 0.1669, 0.9465], ["O", 0.8774, 0.1836, 0.8747], ["N", 0.7577, 0.337, 0.5583], ["O", 0.9532, 0.736, 0.6516], ["O", 0.2167, 0.0187, 0.6768], ["O", 0.6994, 0.0839, 0.899], ["O", 0.2029, 0.9534, 0.5129], ["N", 0.4479, 0.1666, 0.872], ["B", 0.9697, 0.6846, 0.4937], ["O", 0.0851, 0.8181, 0.9506], ["N", 0.5219, 0.7353, 0.9479], ["O", 0.0973, 0.8262, 0.7109], ["B", 0.6641, 0.0955, 0.9388], ["O", 0.753, 0.5597, 0.8231], ["O", 0.3146, 0.2402, 0.6757], ["B", 0.0735, 0.4988, 0.5046], ["O", 0.6507, 0.3994, 0.8604], ["O", 0.047, 0.5809, 0.8287], ["B", 0.8169, 0.0784, 0.8832], ["O", 0.2213, 0.7462, 0.5597], ["O", 0.8763, 0.3723, 0.4363], ["O", 0.1003, 0.6483, 0.7627], ["O", 0.9086, 0.259, 0.6938], ["B", 0.1227, 0.9322, 0.94], ["O", 0.0614, 0.001, 0.9119], ["N", 0.0809, 0.7375, 0.5083], ["O", 0.9974, 0.149, 0.75], ["N", 0.0688, 0.9112, 0.8458], ["O", 0.7338, 0.8646, 0.6873], ["B", 0.3815, 0.4119, 0.9463], ["O", 0.4366, 0.4432, 0.8291]]}, "structure_after_r2scan": {"lattice_angstrom": [[10.88, 0.0, 0.0], [0.0, 10.88, 0.0], [0.0, 0.0, 32.494]], "sites_fractional": [["Si", 0.959, 0.9601, 0.4227], ["Si", 0.2744, 0.2829, 0.4158], ["Si", 0.959, 0.4911, 0.4258], ["Si", 0.2981, 0.786, 0.4215], ["Si", 0.4798, 0.0135, 0.4108], ["Si", 0.7717, 0.2631, 0.4262], ["Si", 0.4875, 0.4792, 0.415], ["Si", 0.7368, 0.7703, 0.4088], ["Si", 0.116, 0.391, 0.3823], ["Si", 0.3614, 0.1388, 0.3707], ["Si", 0.1219, 0.868, 0.3828], ["Si", 0.3787, 0.6297, 0.3775], ["Si", 0.6296, 0.3628, 0.3779], ["Si", 0.8753, 0.1216, 0.3809], ["Si", 0.6147, 0.8946, 0.3706], ["Si", 0.8628, 0.6238, 0.3769], ["Si", 0.002, 0.2514, 0.3384], ["Si", 0.2402, 0.9953, 0.3358], ["Si", 0.0006, 0.7456, 0.3369], ["Si", 0.2465, 0.5045, 0.3368], ["Si", 0.5029, 0.2509, 0.3333], ["Si", 0.7555, 0.0084, 0.3337], ["Si", 0.4995, 0.7513, 0.3337], ["Si", 0.7461, 0.4942, 0.335], ["Si", 0.125, 0.125, 0.293], ["Si", 0.375, 0.375, 0.293], ["Si", 0.125, 0.625, 0.293], ["Si", 0.375, 0.875, 0.293], ["Si", 0.625, 0.125, 0.293], ["Si", 0.875, 0.375, 0.293], ["Si", 0.625, 0.625, 0.293], ["Si", 0.875, 0.875, 0.293], ["Si", 0.0, 0.0, 0.2511], ["Si", 0.25, 0.25, 0.2511], ["Si", 0.0, 0.5, 0.2511], ["Si", 0.25, 0.75, 0.2511], ["Si", 0.5, 0.0, 0.2511], ["Si", 0.75, 0.25, 0.2511], ["Si", 0.5, 0.5, 0.2511], ["Si", 0.75, 0.75, 0.2511], ["Si", 0.125, 0.375, 0.2093], ["Si", 0.375, 0.125, 0.2093], ["Si", 0.125, 0.875, 0.2093], ["Si", 0.375, 0.625, 0.2093], ["Si", 0.625, 0.375, 0.2093], ["Si", 0.875, 0.125, 0.2093], ["Si", 0.625, 0.875, 0.2093], ["Si", 0.875, 0.625, 0.2093], ["Si", 0.0, 0.25, 0.1674], ["Si", 0.25, 0.0, 0.1674], ["Si", 0.0, 0.75, 0.1674], ["Si", 0.25, 0.5, 0.1674], ["Si", 0.5, 0.25, 0.1674], ["Si", 0.75, 0.0, 0.1674], ["Si", 0.5, 0.75, 0.1674], ["Si", 0.75, 0.5, 0.1674], ["Si", 0.125, 0.125, 0.1256], ["Si", 0.375, 0.375, 0.1256], ["Si", 0.125, 0.625, 0.1256], ["Si", 0.375, 0.875, 0.1256], ["Si", 0.625, 0.125, 0.1256], ["Si", 0.875, 0.375, 0.1256], ["Si", 0.625, 0.625, 0.1256], ["Si", 0.875, 0.875, 0.1256], ["Si", 0.0018, 0.9991, 0.087], ["Si", 0.2546, 0.2512, 0.0818], ["Si", 0.0033, 0.5031, 0.0849], ["Si", 0.259, 0.7512, 0.0809], ["Si", 0.4987, 0.9927, 0.0794], ["Si", 0.7483, 0.2455, 0.0858], ["Si", 0.501, 0.4924, 0.0814], ["Si", 0.7559, 0.7441, 0.0843], ["Si", 0.132, 0.3886, 0.0427], ["Si", 0.3712, 0.1229, 0.0359], ["Si", 0.1267, 0.8877, 0.0439], ["Si", 0.3868, 0.6217, 0.0365], ["Si", 0.6277, 0.3569, 0.0404], ["Si", 0.8753, 0.1217, 0.0475], ["Si", 0.6318, 0.8571, 0.0401], ["Si", 0.8919, 0.6327, 0.0419], ["Si", 0.9846, 0.2694, 0.0103], ["Si", 0.1891, 0.0559, 1.0], ["Si", 0.0176, 0.7715, 0.9955], ["Si", 0.2184, 0.54, 0.9972], ["Si", 0.4989, 0.2424, 0.9919], ["Si", 0.7864, 0.9673, 0.0067], ["Si", 0.5642, 0.6912, 0.9955], ["Si", 0.7749, 0.4813, 0.0091], ["O", 0.019, 0.0207, 0.4638], ["N", 0.4116, 0.4647, 0.7522], ["Si", 0.2207, 0.9683, 0.8268], ["B", 0.9942, 0.97, 0.872], ["O", 0.8729, 0.9936, 0.8643], ["Si", 0.1967, 0.8716, 0.6756], ["O", 0.537, 0.8063, 0.8253], ["N", 0.8606, 0.7494, 0.5069], ["B", 0.0322, 0.7569, 0.6198], ["N", 0.4283, 0.902, 0.7658], ["B", 0.0742, 0.4738, 0.6566], ["O", 0.2321, 0.2093, 0.4576], ["N", 0.5458, 0.2133, 0.5151], ["N", 0.6184, 0.4301, 0.7821], ["O", 0.3742, 0.4477, 0.6792], ["O", 0.5646, 0.5415, 0.4509], ["B", 0.4346, 0.861, 0.8089], ["B", 0.4618, 0.4549, 0.7097], ["O", 0.7205, 0.0316, 0.766], ["B", 0.4946, 0.1838, 0.9048], ["N", 0.5753, 0.6331, 0.519], ["O", 0.3363, 0.874, 0.8349], ["O", 0.1349, 0.3971, 0.4933], ["B", 0.124, 0.5996, 0.7968], ["B", 0.9272, 0.1425, 0.7095], ["N", 0.5742, 0.0018, 0.5868], ["O", 0.0863, 0.1666, 0.9897], ["O", 0.3094, 0.2639, 0.5337], ["Si", 0.889, 0.8357, 0.5508], ["B", 0.7192, 0.3766, 0.5951], ["Si", 0.3408, 0.0981, 0.6772], ["O", 0.9691, 0.9609, 0.5414], ["Si", 0.9086, 0.2973, 0.844], ["N", 0.2451, 0.5434, 0.7985], ["N", 0.591, 0.458, 0.7036], ["B", 0.7105, 0.4383, 0.8189], ["B", 0.2838, 0.362, 0.6729], ["O", 0.867, 0.6286, 0.8797], ["B", 0.4928, 0.4445, 0.7858], ["N", 0.4686, 0.4402, 0.5533], ["O", 0.2954, 0.7488, 0.4711], ["B", 0.2045, 0.526, 0.9094], ["O", 0.2641, 0.4944, 0.8729], ["B", 0.5007, 0.1043, 0.6055], ["O", 0.268, 0.1025, 0.8398], ["O", 0.3629, 0.8498, 0.5955], ["N", 0.8962, 0.0333, 0.6891], ["O", 0.1632, 0.3979, 0.6705], ["O", 0.3999, 0.351, 0.979], ["Si", 0.1986, 0.2635, 0.5025], ["O", 0.5167, 0.6191, 0.8809], ["O", 0.4401, 0.1069, 0.7954], ["B", 0.3012, 0.4982, 0.8338], ["O", 0.5266, 0.096, 0.4488], ["N", 0.6823, 0.7284, 0.457], ["N", 0.9878, 0.5576, 0.4744], ["O", 0.4589, 0.4111, 0.9132], ["Si", 0.9175, 0.3868, 0.7153], ["O", 0.09, 0.5737, 0.9091], ["O", 0.6695, 0.5793, 0.9874], ["O", 0.9658, 0.8565, 0.7765], ["O", 0.8791, 0.3725, 0.9906], ["Si", 0.6397, 0.7497, 0.6753], ["Si", 0.8781, 0.6318, 0.6781], ["O", 0.7179, 0.0574, 0.9735], ["Si", 0.4859, 0.9076, 0.6177], ["B", 0.3918, 0.131, 0.834], ["Si", 0.212, 0.8017, 0.5077], ["O", 0.7429, 0.7682, 0.8433], ["N", 0.7155, 0.2106, 0.4717], ["B", 0.6921, 0.9917, 0.5668], ["B", 0.523, 0.5348, 0.5365], ["N", 0.9911, 0.7437, 0.5778], ["O", 0.7913, 0.4398, 0.7338], ["O", 0.336, 0.8286, 0.6883], ["B", 0.5849, 0.1725, 0.4758], ["O", 0.553, 0.7893, 0.637], ["B", 0.2499, 0.8024, 0.5964], ["B", 0.0466, 0.2473, 0.5562], ["N", 0.6892, 0.4198, 0.6315], ["O", 0.4739, 0.2183, 0.5922], ["O", 0.8033, 0.3476, 0.8147], ["Si", 0.0658, 0.0212, 0.5108], ["B", 0.0567, 0.9148, 0.7967], ["B", 0.6648, 0.492, 0.665], ["O", 0.3809, 0.3814, 0.4307], ["Si", 0.5186, 0.4692, 0.8725], ["O", 0.0093, 0.3582, 0.7544], ["N", 0.8455, 0.8577, 0.4366], ["O", 0.0815, 0.5451, 0.5457], ["O", 0.2079, 0.9876, 0.9558], ["B", 0.7026, 0.9467, 0.7892], ["O", 0.7615, 0.8834, 0.5712], ["B", 0.6669, 0.4419, 0.7402], ["Si", 0.414, 0.7898, 0.7286], ["O", 0.0072, 0.2285, 0.814], ["B", 0.66, 0.8303, 0.8208], ["N", 0.4433, 0.0447, 0.6413], ["O", 0.8874, 0.8692, 0.9906], ["B", 0.7909, 0.7868, 0.472], ["Si", 0.9919, 0.5519, 0.8718], ["B", 0.6061, 0.635, 0.4778], ["B", 0.7868, 0.6501, 0.8471], ["B", 0.3277, 0.5618, 0.7634], ["Si", 0.0098, 0.7603, 0.7412], ["B", 0.5186, 0.6834, 0.9147], ["N", 0.1586, 0.8045, 0.6281], ["O", 0.1108, 0.6415, 0.9944], ["O", 0.8875, 0.6997, 0.7229], ["N", 0.7238, 0.6198, 0.6683], ["O", 0.3888, 0.9036, 0.4257], ["B", 0.8118, 0.953, 0.6866], ["Si", 0.7029, 0.2221, 0.5275], ["B", 0.0697, 0.4669, 0.5824], ["O", 0.3967, 0.0875, 0.7236], ["B", 0.4201, 0.0343, 0.7606], ["O", 0.9759, 0.4054, 0.8699], ["B", 0.0832, 0.6959, 0.5498], ["O", 0.3382, 0.677, 0.7486], ["Si", 0.4517, 0.2905, 0.5482], ["N", 0.0425, 0.344, 0.5782], ["O", 0.0884, 0.5293, 0.6178], ["N", 0.2695, 0.4987, 0.947], ["B", 0.0013, 0.2423, 0.7719], ["N", 0.0855, 0.1712, 0.525], ["O", 0.1687, 0.9501, 0.7791], ["N", 0.9654, 0.4977, 0.6805], ["O", 0.5488, 0.7425, 0.7149], ["O", 0.7429, 0.0841, 0.5439], ["N", 0.5499, 0.1753, 0.9441], ["O", 0.8557, 0.2057, 0.8794], ["N", 0.7504, 0.3308, 0.5585], ["O", 0.9508, 0.7313, 0.6497], ["O", 0.2121, 0.0196, 0.6731], ["O", 0.7019, 0.0677, 0.9015], ["O", 0.201, 0.9497, 0.5114], ["N", 0.4577, 0.1797, 0.8675], ["B", 0.9667, 0.6833, 0.4917], ["O", 0.0702, 0.8173, 0.9497], ["N", 0.5177, 0.7414, 0.9491], ["O", 0.0968, 0.8259, 0.7079], ["B", 0.6603, 0.0983, 0.9395], ["O", 0.7553, 0.5656, 0.8192], ["O", 0.3099, 0.2407, 0.6698], ["B", 0.0685, 0.4965, 0.5035], ["O", 0.6459, 0.4172, 0.8595], ["O", 0.0479, 0.6043, 0.8294], ["B", 0.8113, 0.0894, 0.8818], ["O", 0.2181, 0.7413, 0.5578], ["O", 0.873, 0.3711, 0.4351], ["O", 0.0933, 0.652, 0.7607], ["O", 0.9006, 0.2558, 0.6923], ["B", 0.1061, 0.9311, 0.9378], ["O", 0.0425, 0.9974, 0.9097], ["N", 0.0783, 0.7334, 0.5062], ["O", 0.9833, 0.1402, 0.7482], ["N", 0.0748, 0.9269, 0.8409], ["O", 0.7293, 0.8687, 0.6817], ["B", 0.3771, 0.4217, 0.9453], ["O", 0.4306, 0.4584, 0.8286]]}, "definitions": "The barrier for holes is the channel's valence edge less the insulator's, and that for electrons is the insulator's conduction edge less the channel's. By our own rule, the glass's valence edge passes over one filled level for every 20 anions, which in oxides usually puts it 0.2 to 0.7 eV under the highest, and with nitrogen can put it further. Its conduction edge passes over up to as many empty levels that are spread over fewer than ten atoms.", "run_times": ["r²SCAN and HSE06 on the channel's crystal in our DFT code (8 atoms): 26 s on 16 vCPUs (Intel Xeon).", "melt, quench and vibrations of the glass with PET-MAD, 6 runs (129 atoms): 1,791 to 3,150 s each on 4 vCPUs (AMD EPYC, Intel Xeon).", "r²SCAN relaxation of the glass in our DFT code, 6 runs (129 atoms): 196 to 467 s each on 16 vCPUs (AMD EPYC, Intel Xeon).", "levels of the glass in our DFT code, once with HSE06 and twice with dielectric-dependent PBE0, 6 runs (129 atoms): 219 to 425 s each on 16 vCPUs (AMD EPYC, Intel Xeon).", "melt and quench of the insulator on the channel with PET-MAD, 10 runs (248 atoms): 648 to 3,205 s each on 16 vCPUs (AMD EPYC, Intel Xeon).", "r²SCAN relaxation of the stack in our DFT code, 10 runs (248 atoms): 106 to 314 s each on 16 vCPUs (AMD EPYC, Intel Xeon)."]}